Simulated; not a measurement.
{"formula": "VMnFe4Si2", "space_group": "R-3m", "property": "Bader charges", "method": {"name": "r²SCAN, with Bader's analysis of the density", "program": "our DFT code", "known_error": "In our tests on over 100 crystals, our DFT code's and VASP's mean charges of an element differed by 0.01 e in the median, and by about 0.3 e at most, in perchlorates, where our DFT code's match a calculation with all the electrons."}, "notes": ["Sites are numbered by element in the order of the structure's list, and are given only where an element's atoms differ by 0.05 e or more.", "A Bader charge is not an oxidation state: in a salt it's usually smaller, and in an alloy it also counts how the atoms share the space.", "Our own script averages the atoms' charges, and gives any maximum of the density on a bond between two like atoms of a non-metal or metalloid to those atoms.", "Electrons between the atoms, as in an electride, count as an atom's unless the density has a maximum there.", "The remaining notes are on the crystal's structure and ground state.", "r²SCAN puts the magnetic metals Cr, Fe and Co too low in energy beside many of their compounds, so one that has been made can seem unstable, most of all where that element is among its competing phases.", "r²SCAN can give a metal moments that are too large, or that the real one lacks, and can choose the wrong order."], "structure": {"cell": {"a": 3.938, "c": 19.319}, "sites": [["V", "3a", 0, 0, 0], ["Mn", "3b", 0, 0, 0.5], ["Fe", "6c", 0, 0, 0.1216], ["Fe", "6c", 0, 0, 0.3731], ["Si", "6c", 0, 0, 0.2476]], "relaxed_in": "r²SCAN", "starting_structure": "a calculated one from the Materials Project"}, "values": {"mean_charges_e": {"V": 1.07, "Mn": 0.57, "Fe": -0.39, "Si": -0.04}, "charges_of_unlike_sites_e": {"Fe1": -0.36, "Fe2": -0.42}, "mean_basin_volumes_Å3": {"V": 8.6, "Mn": 9.5, "Fe": 11.2, "Si": 11.8}}, "ground_state": {"method": "r²SCAN", "program": "our DFT code", "energy_above_hull_meV_per_atom": 41, "magnetic_order": "ferrimagnetic"}, "run_times": {"this_property": ["Our DFT code, r²SCAN single point with Bader charges (8 atoms, 1,600 k-points, spin-polarised): 45 s on 16 vCPUs (AMD EPYC)."]}}